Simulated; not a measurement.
{"formula": "Fe5RhPt4", "space_group": "Pmmm", "property": "orbital make-up of the electronic states", "method": {"name": "r²SCAN, with Löwdin's projections of the states", "program": "our DFT code", "known_error": "In our tests on 61 crystals, our DFT code and VASP agreed within 0.05 eV on a centre and 1 point on a share nine times in ten, but another choice of orbitals often changes a share by 10 to 60% of itself, and typically moves a centre by 0.1 eV, or by 0.3 for an early metal's d and 0.7 for a metal's p."}, "notes": ["Our DFT code projects the states on free atoms' orbitals, made orthogonal by Löwdin's method, and our own script averages over energy, so counts and shares are approximate.", "A shell's centre is the mean energy of the middle 80% of its filled states, over all its element's atoms, and its marks are the means around their 10% and 90% points. Its count includes its share of the bonds, so a formally empty shell has one too.", "Energies are from the Fermi level, and states are counted down to −12 eV. A shell may have gaps between its marks, so its centre is a mean and needn't be a level. Weight in a distant band can pull a mark far out, and the centre too.", "Densities of states are of both spins, and are converged to about 5%, except beside narrow peaks and in dips. Those at the Fermi level are averaged over about 0.1 eV, so beside a steep edge they take in its tail.", "The rest of the states lies in shells that aren't named, such as most elements' outer s, or in no orbital, as between the atoms. Most metals' empty p shells aren't projected on, so their neighbours' counts and shares take in part of that weight.", "These states are calculated without spin–orbit coupling, which would split Pt 5d.", "The remaining notes are on the crystal's structure and ground state.", "r²SCAN puts the magnetic metals Cr, Fe and Co too low in energy beside many of their compounds, so one that has been made can seem unstable, most of all where that element is among its competing phases.", "r²SCAN can give a metal moments that are too large, or that the real one lacks, and can choose the wrong order."], "caution": "The crystal's structure or ground state is in some doubt; see the notes after the results.", "structure": {"cell": {"a": 2.779, "b": 3.562, "c": 13.913}, "sites": [["Fe", "1a", 0, 0, 0], ["Fe", "2q", 0, 0, 0.202], ["Fe", "2q", 0, 0, 0.4043], ["Rh", "1h", 0.5, 0.5, 0.5], ["Pt", "2t", 0.5, 0.5, 0.1005], ["Pt", "2t", 0.5, 0.5, 0.3017]], "relaxed_in": "r²SCAN", "starting_structure": "a calculated one from the Alexandria database"}, "values": {"filled_shells": {"Fe 3d": {"electrons_per_atom": 6.5, "centre_eV": -3.86, "lower_mark_eV": -5.9, "upper_mark_eV": -1.2}, "Rh 4d": {"electrons_per_atom": 8.4, "centre_eV": -2.96, "lower_mark_eV": -5.4, "upper_mark_eV": -1.1}, "Pt 5d": {"electrons_per_atom": 9.0, "centre_eV": -4.16, "lower_mark_eV": -6.4, "upper_mark_eV": -1.9}}, "states_at_the_fermi_level_per_eV_per_atom": 0.43, "mean_states_per_eV_per_atom_in_ranges_from_the_fermi_level": {"−1.5 to 0 eV": 0.64, "−0.3 to 0 eV": 0.47, "0 to 0.3 eV": 0.37, "0 to 1.5 eV": 1.27}, "shares_at_the_fermi_level_percent": {"Fe 3d": 58, "Pt 5d": 19, "Rh 4d": 8, "the rest": 14}, "states_at_the_fermi_level_per_eV_per_atom_of_its_element": {"Fe 3d": 0.49, "Rh 4d": 0.36, "Pt 5d": 0.21}}, "ground_state": {"method": "r²SCAN", "program": "our DFT code", "energy_above_hull_meV_per_atom": 24, "magnetic_order": "antiferromagnetic", "kind_of_order_is_decided_in_this_method": false}, "notes_on_the_results": {"notes": ["Within 1.5 eV of the Fermi level the density of states, per eV and atom and averaged over about 0.1 eV, is highest (2.05) at +1.05 eV. It stays above half of that from +0.33 to +1.28 eV. Within 1.5 eV of the Fermi level it is lowest (0.34) at +0.15 eV.", "The remaining notes are on the crystal's structure and ground state.", "The magnetic order is undecided, since the lowest states are too close to rank with confidence.", "Against the structure on which the magnetic orders were first compared, the lowest one's relaxation strains the crystal by up to 2.4%."]}, "run_times": {"this_property": ["Our DFT code, r²SCAN single point with density of states (20 atoms, 8×8×8 k-mesh, 15×15×15 k-mesh for the density of states, spin-polarised): 3.5 min on 16 vCPUs (AMD EPYC)."]}}